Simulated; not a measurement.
{"formula": "Ti2O3", "space_group": "Cc", "property": "altermagnetism and spin splitting", "method": {"name": "r²SCAN+U (U = 1.4 eV on Ti)", "program": "dft", "known_error": "Its classing of a given order agreed with a second analysis for all 137 antiferromagnets in our tests, and r²SCAN overstated the largest splitting by 40% in the one metal that we set against photoemission (Yang et al., arXiv:2405.12575)."}, "notes": ["These values belong to the calculated collinear order, which may well not be the real one, and another order would have others.", "The remaining notes are on the crystal's structure and ground state.", "r²SCAN+U can choose the wrong magnetic order, or give one to a crystal that really has none.", "A U can give moments to a compound with one d electron that really has none, as it does the metal SrVO₃, and VO₂, whose ions really pair.", "With a U, an order of the d orbitals can distort a crystal far more than it really does."], "caution": "The crystal's structure or ground state is in some doubt; see the notes after the results.", "structure": {"cell": {"a": 5.238, "b": 9.109, "c": 9.579, "beta": 91.09}, "sites": [["Ti", "4a", 0, 0.0042, 0], ["Ti", "4a", 0.0028, 0.3293, 0.4614], ["Ti", "4a", 0.0046, 0.3311, 0.7489], ["Ti", "4a", 0.0049, 0.3396, 0.0358], ["O", "4a", 0.1455, 0.1756, 0.6084], ["O", "4a", 0.1616, 0.4732, 0.6145], ["O", "4a", 0.1863, 0.1662, 0.1052], ["O", "4a", 0.3203, 0.3491, 0.8908], ["O", "4a", 0.3528, 0.0146, 0.393], ["O", "4a", 0.3604, 0.3143, 0.3821]], "relaxed_in": "r²SCAN+U (U = 1.4 eV on Ti)", "starting_structure": "a calculated one from the Materials Project"}, "values": {"is_altermagnet": true, "largest_spin_moment_within_a_sphere_μB": 0.67, "wave_type": "d", "mean_splitting_in_the_top_1_eV_of_filled_states_eV": 0.041, "mean_splitting_in_the_bottom_1_eV_of_empty_states_eV": 0.04, "largest_splitting_in_those_filled_states_eV": 0.15, "is_clearly_below_other_sorts_of_order": false, "best_other_order_less_best_altermagnet_meV_per_magnetic_atom": null}, "ground_state": {"method": "r²SCAN+U", "program": "dft", "energy_above_hull_meV_per_atom": 68, "magnetic_order": "antiferromagnetic", "kind_of_order_is_decided_in_this_method": false}, "notes_on_the_results": {"notes": ["In the calculated order, spins are opposed in all of the Ti3–Ti4 pairs at 2.75 Å and in all of the Ti2–Ti3 pairs at 2.75 Å. An element's sites are numbered as they come in the structure. The real crystal's pattern can be another.", "It is an altermagnet, of d-wave type. No translation or inversion takes one spin's atoms to the other's, but a glide reflection does. So the two spins' bands are split, with a sign that changes across two surfaces through Γ. Of the orders that were searched, the best that isn't an altermagnet came out no higher than it. That compares the best order of each sort on the structure and k-points of the search's rougher runs, and so leaves out what each gains by relaxing. An order that alternates from cell to cell is no altermagnet. For each of the 5 distinct ways to double the cell, the one that is most like this order was also run, with no atom moved from this order's own relaxed structure. The lowest of those, which alternates across the (001) planes, lies 5.8 meV per Ti higher.", "The splittings leave out spin–orbit coupling, and are between each band and the same band of the other spin at its k-point. A mean splitting is over a mesh of 1,009 k-points that is skewed to keep off the planes where symmetry allows no splitting. The largest splitting found in the top 1 eV of the filled states is 0.15 eV, between −0.43 and −0.28 eV from the valence top, at a point near k = (0.16, 0.46, −0.1). Bands are paired in order of energy, which understates a splitting where they cross. Here k is in the reciprocal axes of the conventional cell.", "Its class and wave type belong to the distorted crystal, and can be others in space group P-31c, with which the relaxation began.", "The remaining notes are on the crystal's structure and ground state.", "The crystal's relaxation began in space group P-31c with 20 atoms in the primitive cell, and didn't keep that symmetry.", "The crystal lies 68 meV per atom above another structure of this formula, one from OQMD in space group Immm.", "Another structure of this formula, one from the Materials Project in space group C2/c, lies 56 meV per atom below the crystal.", "The magnetic order is undecided, since the lowest states are too close to rank with confidence."]}, "run_times": {"this_property": ["r²SCAN+U single point with band energies, 2 runs (20 atoms, 160 k-points, bands at 252 k-points, spin-polarised): 48 to 80 s each on 16 vCPUs.", "r²SCAN+U single point, 6 runs (spin-polarised): from 26 s (20 atoms, 96 k-points) to 2.1 min (40 atoms, 48 k-points) on 16 vCPUs, summing to 5.2 min.", "Together these used 2.0 vCPU-hours."]}}